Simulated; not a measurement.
{"formula": "SrAl2Se4", "space_group": "Cccm", "property": "lattice thermal conductivity", "of": {"temperature_K": 300}, "method": {"name": "the phonons' Boltzmann equation with three-phonon, four-phonon and isotope scattering, and wave-like tunnelling between branches, on forces from r²SCAN+rVV10", "program": "The DFT code, phono3py 4.13 and FourPhonon 1.3, with our own scripts for the force constants", "known_error": "In our test of r²SCAN near 300 K on 44 crystals that are bonded in three dimensions, it lay typically 13% above single crystals' measured values and 50% above polycrystals', and one in ten was off by a factor of 2."}, "notes": ["The crystal is taken as perfectly ordered, and any mixing of its elements on one kind of site, as in a solid solution, would usually lower the conductivity, and greatly if their masses differ widely.", "The conductivity is a mean over directions, for the perfect lattice as it is at 0 K, whether or not that survives to this temperature.", "The force constants were fitted to the forces in 100 randomly displaced supercells, with Born charges found by perturbation theory with r²SCAN.", "The strongest bonds set the cubic forces' share, which says little of a loosely held atom.", "The carriers' medians are weighted by the heat that each mode carries, and that of the free path needn't be the product of the other two. These medians follow whichever modes still carry the heat, so more scattering can raise them.", "The carriers' speed along a direction is only its part that way, and the figures that name no direction are of the mean.", "Branches are counted from the lowest at each wavevector.", "The phonons' mesh has 550 wavevectors, and a listed mode's share of the heat is that of all its equivalent wavevectors together. The modes nearest Γ also stand for the longer waves that the mesh misses, so their shares, and those of the lowest frequencies, depend on the mesh.", "Tunnelling between branches is in the conductivity, and is left out of the shares of the heat and of the medians.", "The grains' walls are taken to scatter every phonon. The values by axis within one grain have the bulk crystal's tunnelling.", "An element's sites are numbered in the order in which the structure lists them.", "Wavevectors q are in the reciprocal axes of the conventional cell.", "The remaining notes are on the crystal's structure and ground state.", "The gap in r²SCAN+rVV10 is typically 20 to 30% too narrow, by our tests."], "values": {"conductivity_W_per_m_K": 2.7, "conductivity_by_axis_W_per_m_K": {"a": 4.3, "b": 1.9, "c": 1.8}, "isotopically_pure_conductivity_W_per_m_K": 2.7, "conductivity_in_100_nm_grains_W_per_m_K": 1.9, "conductivity_by_axis_within_one_100_nm_grain_W_per_m_K": {"a": 3.1, "b": 1.5, "c": 1.2}, "frequency_below_which_heat_is_carried_in_100_nm_grains_cm-1": {"50%": 59, "90%": 187}, "percent_of_heat_by_the_lowest_three_branches_in_100_nm_grains": 45, "lattice_thermal_diffusivity_mm2_per_s": 1.9, "isochoric_heat_capacity_MJ_per_m3_K": 1.43, "heat_carriers": {"median_free_path_nm": 20, "median_speed_km_per_s": 2.0, "median_lifetime_ps": 9.9, "percent_of_heat_capacity_that_carries_half_the_heat": 1.8}, "heat_carriers_along_the_best_direction": {"median_speed_km_per_s": 1.6, "median_lifetime_ps": 9.1, "percent_of_heat_capacity_that_carries_half_the_heat": 1.6}, "heat_carriers_along_the_worst_direction": {"median_speed_km_per_s": 1.5, "median_lifetime_ps": 12, "percent_of_heat_capacity_that_carries_half_the_heat": 0.47}, "frequency_below_which_heat_is_carried_cm-1": {"50%": 47, "90%": 155}, "percent_of_heat_by_frequency_cm-1": {"0 to 50": 55, "50 to 100": 27, "100 to 150": 7, "150 to 200": 4, "200 to 250": 0, "250 to 300": 0, "300 to 350": 2, "over 350": 4}, "percent_of_heat_by_branch": {"1": 16, "2": 22, "3": 21, "4": 3, "5": 5, "6": 2, "7 to 42": 31}, "modes_that_carry_the_most_heat": [{"branch": 3, "at": "q = (1/11, 0, 0)", "equivalent_wavevectors": 2, "frequency_cm-1": 24, "speed_km_per_s": 4.9, "lifetime_ps": 110, "percent_of_heat": 6.3}, {"branch": 2, "at": "q = (0, 0, 1/5)", "equivalent_wavevectors": 2, "frequency_cm-1": 14, "speed_km_per_s": 2.3, "lifetime_ps": 130, "percent_of_heat": 2.3}, {"branch": 1, "at": "q = (1/11, 0, 0)", "equivalent_wavevectors": 2, "frequency_cm-1": 11, "speed_km_per_s": 2.3, "lifetime_ps": 180, "percent_of_heat": 2.2}, {"branch": 3, "at": "q = (1/11, 0, 1/5)", "equivalent_wavevectors": 4, "frequency_cm-1": 32, "speed_km_per_s": 4.0, "lifetime_ps": 27, "percent_of_heat": 2.2}, {"branch": 3, "at": "q = (1/11, 1/5, 1/5)", "equivalent_wavevectors": 8, "frequency_cm-1": 38, "speed_km_per_s": 3.8, "lifetime_ps": 12, "percent_of_heat": 1.6}, {"branch": 2, "at": "q = (1/11, 1/5, 0)", "equivalent_wavevectors": 4, "frequency_cm-1": 20, "speed_km_per_s": 2.5, "lifetime_ps": 52, "percent_of_heat": 1.6}, {"branch": 2, "at": "q = (1/11, 0, 1/5)", "equivalent_wavevectors": 4, "frequency_cm-1": 20, "speed_km_per_s": 2.5, "lifetime_ps": 47, "percent_of_heat": 1.5}, {"branch": 3, "at": "q = (1/11, 1/5, 0)", "equivalent_wavevectors": 4, "frequency_cm-1": 33, "speed_km_per_s": 4.2, "lifetime_ps": 17, "percent_of_heat": 1.5}], "heat_capacity_weighted_anharmonic_linewidth_percent_of_frequency": 1.3, "cubic_forces_at_classical_thermal_displacements_percent_of_harmonic": 17, "four_phonon_percent_of_heat_carrying_phonons_scattering": 7, "tunnelling_percent_of_conductivity": 5}, "structure": {"cell": {"a": 6.204, "b": 10.927, "c": 10.959}, "sites": [["Sr", "4a", 0, 0, 0.25], ["Al", "8l", 0.001, 0.2591, 0], ["Se", "8k", 0.25, 0.25, 0.1672], ["Se", "8l", 0.2365, 0.9167, 0]], "relaxed_in": "r²SCAN+rVV10", "starting_structure": "a calculated one from the Materials Project"}, "ground_state": {"method": "r²SCAN+rVV10", "program": "dft", "energy_above_hull_meV_per_atom": 0, "magnetic_order": "none"}, "notes_on_the_results": {"notes": ["The conductivity would be 8% higher without four-phonon scattering, and unchanged in the relaxation-time approximation.", "Our own correction for the longest sound waves, which phono3py's mesh samples poorly, gives 10% of the conductivity.", "Tunnelling isn't calculated again for the mean values without four-phonon scattering, with one isotope of each element and in grains, but is held at 0.13 W/(m K).", "By the fitted force constants, the lowest optical mode at Γ is 50 cm⁻¹, with 69% of its kinetic energy on Sr and 31% on Se (16% on Se2 and 15% on Se1); and the lowest mode of the waves that double the cell, at q = (0, 0, 1/2), is 29 cm⁻¹, moving the atoms mostly along b, with 72% of its kinetic energy on Se (36% on Se1 and 35% on Se2), 17% on Sr and 11% on Al. Under 40 cm⁻¹ the fit can be off by tens of cm⁻¹, and can hide a weak instability.", "A separate calculation of its harmonic spectrum, by frozen waves, found no imaginary mode at its own wavevectors."]}, "run_times": {"this_property": ["Drawing of randomly displaced supercells: 1 s on 4 vCPUs (Intel Xeon).", "r²SCAN+rVV10 single point, 104 runs: from 10 s (42 atoms, 6 k-points) to 49 s (70 atoms, 12 k-points) on 16 vCPUs (AMD EPYC), summing to 38 min.", "r²SCAN DFPT permittivity and Born charges with their ground state (14 atoms, 32 k-points, further k-points of its own for the field's response): 18 s on 16 vCPUs (AMD EPYC).", "phono3py and FourPhonon, phonon Boltzmann transport with three-phonon scattering and randomly sampled four-phonon processes, after a fit of force constants to given forces (14 atoms, 550 three-phonon q-points): 4.1 min on 16 vCPUs (Intel Xeon).", "Together these used 11 vCPU-hours."]}}